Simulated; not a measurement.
{"formula": "ZnScMo3O8", "space_group": "Cc", "property": "electronic permittivity and Born charges", "method": {"name": "HSE06 perturbation theory, with the ions held, on the structure from r²SCAN+U (U = 2.7 eV on Mo), in its magnetic order", "program": "dft", "known_error": "In our tests of HSE06 on 15 magnetic insulators, beside four in which it gave no value or didn't finish, the electronic permittivity was typically 6% from the measured one, and no crystal's mean error was much over 10%, except in two compounds of Eu, whose values were 20 and 51% too high, but no tested crystal had a moment on a 4d or 5d metal."}, "notes": ["The indices and the reflectance, at normal incidence, hold well below the gap and above the vibrations, and the polarisability is by Clausius and Mossotti's relation. A single permittivity is a mean over directions, and the single index and the reflectance follow from the mean electronic permittivity. The principal indices are listed lowest first, and the birefringence is their spread.", "Tensors have x along a and y in the plane of a and b, and a Born tensor is that of the atom at its site's listed position, with a row for each direction of the field. An element's sites are numbered in the structure's order.", "The structure's stability wasn't tested in HSE06.", "The remaining notes are on the crystal's structure and ground state.", "The gap in r²SCAN+U may be too narrow, but a U on Mo or W can also open a gap in a crystal that is really a metal.", "r²SCAN+U can choose the wrong magnetic order, or give one to a crystal that really has none.", "With a U, an order of the d orbitals can distort a crystal far more than it really does."], "caution": "Some of these results are doubtful; see the notes after them.", "values": {"electronic_permittivity": 5.57, "refractive_index": 2.36, "principal_refractive_indices": [1.998, 2.505, 2.538], "birefringence": 0.54, "reflectance_below_the_gap": 0.164, "electronic_polarisability_Å3_per_formula_unit": 22.7, "electronic_permittivity_tensor": [[6.44, 0, 0.12], [0, 6.27, 0], [0.12, 0, 4.0]], "born_charges_e": [{"site": "Zn", "mean": 2.42, "tensor": [[2.43, 0.06, -0.09], [0.07, 2.36, 0.06], [-0.07, 0.01, 2.45]]}, {"site": "Sc", "mean": 4.36, "tensor": [[3.92, 0.2, 0.3], [0.31, 3.82, 0.14], [0.04, 0.12, 5.34]]}, {"site": "Mo1", "mean": 4.66, "tensor": [[5.93, -0.41, 0.9], [-0.12, 5.23, -0.32], [0.74, -0.11, 2.82]]}, {"site": "Mo2", "mean": 2.65, "tensor": [[3.35, -0.3, -0.11], [-0.51, 2.87, 0.09], [-0.24, 0.21, 1.73]]}, {"site": "Mo3", "mean": 4.61, "tensor": [[5.14, 0.25, 0.27], [0.04, 5.81, 0.78], [0.34, 0.78, 2.87]]}, {"site": "O1", "mean": -2.45, "tensor": [[-3.13, -0.37, -0.31], [-0.41, -2.38, -1.04], [-0.26, -1.19, -1.85]]}, {"site": "O2", "mean": -2.29, "tensor": [[-2.3, 0.23, -0.22], [0, -2.36, 0.04], [-0.21, 0.09, -2.22]]}, {"site": "O3", "mean": -2.46, "tensor": [[-3.05, -0.39, -1.27], [-0.67, -2.45, 0.14], [-1.17, 0.36, -1.88]]}, {"site": "O4", "mean": -2.44, "tensor": [[-2.73, -0.32, 0.87], [-0.09, -2.92, -0.62], [0.78, -0.45, -1.67]]}, {"site": "O5", "mean": -2.47, "tensor": [[-2.38, 0.26, 0.04], [0.42, -2.79, 0.08], [0.08, 0.05, -2.25]]}, {"site": "O6", "mean": -2.29, "tensor": [[-2.45, 0.2, -0.16], [-0.15, -2.23, -0.13], [-0.17, -0.14, -2.19]]}, {"site": "O7", "mean": -2.21, "tensor": [[-2.13, 0.29, -0.09], [0.33, -2.42, 0.02], [0.09, 0.03, -2.09]]}, {"site": "O8", "mean": -2.08, "tensor": [[-2.62, -0.34, -0.14], [-0.26, -2.56, 0.03], [0.05, 0.06, -1.07]]}]}, "structure": {"cell": {"a": 6.078, "b": 10.665, "c": 9.732, "beta": 90.52}, "sites": [["Zn", "4a", 0, 0.165, 0], ["Sc", "4a", 0.0054, 0.1682, 0.6017], ["Mo", "4a", 0.2354, 0.4203, 0.8175], ["Mo", "4a", 0.2381, 0.0865, 0.3234], ["Mo", "4a", 0.4983, 0.1624, 0.8185], ["O", "4a", 0.0055, 0.3304, 0.7179], ["O", "4a", 0.2202, 0.2489, 0.4521], ["O", "4a", 0.2516, 0.0876, 0.7195], ["O", "4a", 0.2538, 0.4144, 0.2208], ["O", "4a", 0.2745, 0.26, 0.9446], ["O", "4a", 0.4829, 0.484, 0.9534], ["O", "4a", 0.4837, 0.3296, 0.7009], ["O", "4a", 0.4905, 0.0005, 0.9324]], "relaxed_in": "r²SCAN+U (U = 2.7 eV on Mo)", "starting_structure": "a calculated one from the Materials Project"}, "ground_state": {"method": "r²SCAN+U", "program": "dft", "energy_above_hull_meV_per_atom": 63, "magnetic_order": "antiferromagnetic", "kind_of_order_is_decided_in_this_method": false}, "notes_on_the_results": {"notes": ["Where the gap without exact exchange is narrow or closed, as it is here, HSE06's electronic permittivity can be far off.", "The remaining notes are on the crystal's structure and ground state.", "The crystal's relaxation began in space group P6_3mc with 26 atoms in the primitive cell, and didn't keep that symmetry.", "The magnetic order is undecided, since the lowest states are too close to rank with confidence.", "Against the structure on which the magnetic orders were first compared, the lowest one's relaxation strains the crystal by up to 2.9% and shifts atoms by up to 0.06 Å.", "A U works against bonds between atoms of Mo or W, and favours moments in their place. In this crystal, atoms of Mo or W have moments, and their polyhedra share edges or faces. Not all such neighbours really bond. But if these do, their moments, their couplings and the gap may be false, and a form with shorter bonds may be more stable. An oxide may also seem much more stable than it is: of 36 with such moments, the U lowered the energy above the hull in 28, and by over 100 meV per atom in 11."]}, "run_times": {"this_property": ["HSE06 single point (52 atoms, 12 k-points, spin-polarised): 38 min on 16 vCPUs (AMD EPYC).", "HSE06 DFPT permittivity and Born charges with their ground state (52 atoms, 12 k-points, spin-polarised): 3.0 h on 32 vCPUs (AMD EPYC).", "Together these used 105 vCPU-hours."]}}